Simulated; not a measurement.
{"series": "Cl on the dangling bonds in a stack of SiO₂ on relaxed Si₀.₅Ge₀.₅(001)", "what_changes": "the site", "about": "These values are gathered from the members' own records, and the series may have further members that aren't given here. A pair of members is compared in the methods that have both. The methods disagree on it if two put it in opposite orders, each by more than any stated margin, and it's otherwise too close to tell if one is within that margin. Signs are counted likewise. A percentage is null where the mean size is within the margin. Agreement between methods doesn't show that they're right.", "quantities": [{"quantity": "the binding energy against the free atoms or radicals, in eV, with the Fermi level at mid-gap in Si₀.₅Ge₀.₅", "methods_and_checks": ["Plane-wave PAW DFT, with waves that fade out about a cutoff of 510 eV and end at 561, the one k-point (¼, ¼, ¼) and 0.01 eV of Gaussian smearing. The meta-GGA r²SCAN and the screened hybrid HSE06 each relaxed all the atoms, at a fixed lattice. The learned potential PET-MAD proposed the forms. Each defect is in its lowest held charge, and a group such as OH is whole unless a note says otherwise. A layer's band edges are calculated apart, in the same functional on a k-mesh, and lined up by the potential at its inner atoms. They are the bulk material's, and lack a thin layer's confinement, though a monolayer's are those of the lone sheet. A crystal's have r²SCAN's shift from spin–orbit coupling, which nothing else has, and a glass's lie in the tails of its bands. Against 10 measured activation energies of H₂'s reaction with dangling bonds and of the H's loss, with zero-point terms, HSE06 was 0.35 eV off on average (16% of their size). That missed our marks, but beat predicting no change between like cases. The others' mean misses were: HISS 0.36 eV (17%), r²SCAN 0.39 eV (18%). At the Si and Ge of a channel, its barriers counted from H₂ in the gas were on average 0.33 eV too low (21%), and its energies to free an H atom 0.48 eV too high (18%). Some of the measured barriers count from H₂ dissolved in the oxide, which could move that first error by 0.1 eV (6%) either way. Those are all in Si, SiGe, SiC or SiO₂, and no other material's, passivant's or step's energy was checked. r²SCAN's anharmonic X–H stretches were on average 2.6% from 12 measured ones, some of them on free surfaces. That failed our check, as it did no better between like cases than predicting no change. Against 10 measured levels of dangling bonds at Si and SiC under SiO₂, HSE06 was 0.58 eV off on average (28% of the gap). That failed our check, as it did no better between like cases than predicting no change. On Si its +1/0 levels were on average 0.31 eV too low (28%), and its 0/−1 levels 0.13 eV too high (12%). On SiC those of a C adatom over a second-layer C, which may not be the measured centre, were 2.01 eV too high (62%). Against 46 measured levels of main-group defects in bulk crystals, placed in the middle of such stacks' channels, HSE06 gave a value for 43, and was 0.13 eV off on average (7% of the gap). That missed our marks, but beat predicting no change between like cases. Against 24 measured levels of transition metals placed likewise, HSE06 was 0.18 eV off on average (13% of the gap). That passed our check. Against 9 measured levels in insulators, which are less surely assigned, HSE06 gave a value for 7, and was 0.54 eV off on average (8% of the insulator's calculated gap), mostly too low. That missed our marks, but beat predicting no change between like cases. Against 36 measured valence offsets at insulators, HSE06 was 0.73 eV off on average (36% of their size), mostly too low. That missed our marks, but beat predicting no change between like cases. HSE06's isotropic hyperfine couplings were a median of 22% from 9 measured ones. That missed our marks, but beat predicting no change between like cases. For SiO₂ on relaxed Si₀.₅Ge₀.₅(001), the HSE06 barrier for electrons from Si₀.₅Ge₀.₅ into amorphous SiO₂, as a mean over its interfaces, is 0.82 eV (27%) under one laboratory's measurement. "], "members": [{"member": "a dangling bond on Ge, backed by two Si and one Ge, at H106, 0.9 Å into the Si₀.₅Ge₀.₅ from interface 1, relaxed Si₀.₅Ge₀.₅(001) under SiO₂", "note": "At mid-gap HSE06 has the charge −1 when bare, and 0 with the passivant. The stack was built round an H atom at this site, so a larger passivant may have less room than one that was there as the insulator grew.", "HSE06": 3.18, "HISS": 3.41, "r²SCAN": 3.29}, {"member": "a dangling bond on Ge, backed by two Si and one Ge, at H107, 1.4 Å into the Si₀.₅Ge₀.₅ from interface 1, relaxed Si₀.₅Ge₀.₅(001) under SiO₂", "note": "The stack was built round an H atom at this site, so a larger passivant may have less room than one that was there as the insulator grew.", "HSE06": 2.79, "HISS": 2.86, "r²SCAN": 2.96}, {"member": "a dangling bond on Ge, backed by two Si and one Ge, at H109, 0.5 Å into the Si₀.₅Ge₀.₅ from interface 2, relaxed Si₀.₅Ge₀.₅(001) under SiO₂", "note": "At mid-gap HSE06 has the charge −1 when bare, and 0 with the passivant. The stack was built round an H atom at this site, so a larger passivant may have less room than one that was there as the insulator grew.", "HSE06": 2.93, "HISS": 3.15, "r²SCAN": 3.04}], "agreement": {"margin": 0.05, "all methods": {"on_each_member's_sign": {"agree": 3, "disagree": 0}, "on_each_pair's_order": {"agree": 3, "disagree": 0}}, "HISS against HSE06": {"on_each_member's_sign": {"agree": 3, "disagree": 0}, "on_each_pair's_order": {"agree": 3, "disagree": 0}, "mean_difference": 0.173, "mean_absolute_difference_as_percent_of_the_mean_size": 5.8, "mean_absolute_difference_in_changes_between_members_as_percent_of_their_mean_size": 41.0}, "r²SCAN against HSE06": {"on_each_member's_sign": {"agree": 3, "disagree": 0}, "on_each_pair's_order": {"agree": 3, "disagree": 0}, "mean_difference": 0.13, "mean_absolute_difference_as_percent_of_the_mean_size": 4.4, "mean_absolute_difference_in_changes_between_members_as_percent_of_their_mean_size": 15.4}}}, {"quantity": "the energy that passivation takes up, in eV, with atoms exchanged with their elements and the Fermi level at mid-gap in Si₀.₅Ge₀.₅", "methods_and_checks": ["Plane-wave PAW DFT, with waves that fade out about a cutoff of 510 eV and end at 561, the one k-point (¼, ¼, ¼) and 0.01 eV of Gaussian smearing. The meta-GGA r²SCAN and the screened hybrid HSE06 each relaxed all the atoms, at a fixed lattice. The learned potential PET-MAD proposed the forms. Each defect is in its lowest held charge, and a group such as OH is whole unless a note says otherwise. A layer's band edges are calculated apart, in the same functional on a k-mesh, and lined up by the potential at its inner atoms. They are the bulk material's, and lack a thin layer's confinement, though a monolayer's are those of the lone sheet. A crystal's have r²SCAN's shift from spin–orbit coupling, which nothing else has, and a glass's lie in the tails of its bands. Against 10 measured activation energies of H₂'s reaction with dangling bonds and of the H's loss, with zero-point terms, HSE06 was 0.35 eV off on average (16% of their size). That missed our marks, but beat predicting no change between like cases. The others' mean misses were: HISS 0.36 eV (17%), r²SCAN 0.39 eV (18%). At the Si and Ge of a channel, its barriers counted from H₂ in the gas were on average 0.33 eV too low (21%), and its energies to free an H atom 0.48 eV too high (18%). Some of the measured barriers count from H₂ dissolved in the oxide, which could move that first error by 0.1 eV (6%) either way. Those are all in Si, SiGe, SiC or SiO₂, and no other material's, passivant's or step's energy was checked. r²SCAN's anharmonic X–H stretches were on average 2.6% from 12 measured ones, some of them on free surfaces. That failed our check, as it did no better between like cases than predicting no change. Against 10 measured levels of dangling bonds at Si and SiC under SiO₂, HSE06 was 0.58 eV off on average (28% of the gap). That failed our check, as it did no better between like cases than predicting no change. On Si its +1/0 levels were on average 0.31 eV too low (28%), and its 0/−1 levels 0.13 eV too high (12%). On SiC those of a C adatom over a second-layer C, which may not be the measured centre, were 2.01 eV too high (62%). Against 46 measured levels of main-group defects in bulk crystals, placed in the middle of such stacks' channels, HSE06 gave a value for 43, and was 0.13 eV off on average (7% of the gap). That missed our marks, but beat predicting no change between like cases. Against 24 measured levels of transition metals placed likewise, HSE06 was 0.18 eV off on average (13% of the gap). That passed our check. Against 9 measured levels in insulators, which are less surely assigned, HSE06 gave a value for 7, and was 0.54 eV off on average (8% of the insulator's calculated gap), mostly too low. That missed our marks, but beat predicting no change between like cases. Against 36 measured valence offsets at insulators, HSE06 was 0.73 eV off on average (36% of their size), mostly too low. That missed our marks, but beat predicting no change between like cases. HSE06's isotropic hyperfine couplings were a median of 22% from 9 measured ones. That missed our marks, but beat predicting no change between like cases. For SiO₂ on relaxed Si₀.₅Ge₀.₅(001), the HSE06 barrier for electrons from Si₀.₅Ge₀.₅ into amorphous SiO₂, as a mean over its interfaces, is 0.82 eV (27%) under one laboratory's measurement. "], "members": [{"member": "a dangling bond on Ge, backed by two Si and one Ge, at H106, 0.9 Å into the Si₀.₅Ge₀.₅ from interface 1, relaxed Si₀.₅Ge₀.₅(001) under SiO₂", "note": "At mid-gap HSE06 has the charge −1 when bare, and 0 with the passivant. The stack was built round an H atom at this site, so a larger passivant may have less room than one that was there as the insulator grew.", "HSE06": -1.88, "HISS": -2.2, "r²SCAN": -2.0}, {"member": "a dangling bond on Ge, backed by two Si and one Ge, at H107, 1.4 Å into the Si₀.₅Ge₀.₅ from interface 1, relaxed Si₀.₅Ge₀.₅(001) under SiO₂", "note": "The stack was built round an H atom at this site, so a larger passivant may have less room than one that was there as the insulator grew.", "HSE06": -1.49, "HISS": -1.65, "r²SCAN": -1.67}, {"member": "a dangling bond on Ge, backed by two Si and one Ge, at H109, 0.5 Å into the Si₀.₅Ge₀.₅ from interface 2, relaxed Si₀.₅Ge₀.₅(001) under SiO₂", "note": "At mid-gap HSE06 has the charge −1 when bare, and 0 with the passivant. The stack was built round an H atom at this site, so a larger passivant may have less room than one that was there as the insulator grew.", "HSE06": -1.62, "HISS": -1.94, "r²SCAN": -1.74}], "agreement": {"margin": 0.05, "all methods": {"on_each_member's_sign": {"agree": 3, "disagree": 0}, "on_each_pair's_order": {"agree": 3, "disagree": 0}}, "HISS against HSE06": {"on_each_member's_sign": {"agree": 3, "disagree": 0}, "on_each_pair's_order": {"agree": 3, "disagree": 0}, "mean_difference": -0.267, "mean_absolute_difference_as_percent_of_the_mean_size": 16.0, "mean_absolute_difference_in_changes_between_members_as_percent_of_their_mean_size": 41.0}, "r²SCAN against HSE06": {"on_each_member's_sign": {"agree": 3, "disagree": 0}, "on_each_pair's_order": {"agree": 3, "disagree": 0}, "mean_difference": -0.14, "mean_absolute_difference_as_percent_of_the_mean_size": 8.4, "mean_absolute_difference_in_changes_between_members_as_percent_of_their_mean_size": 15.4}}}]}